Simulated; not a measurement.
{"formula": "CsAuSeS2", "space_group": "C2/c", "property": "relaxed structure and formation energy", "method": {"name": "r²SCAN+rVV10", "program": "dft"}, "notes": ["A learned potential took the relaxation's first steps, and DFT finished it. No distortion of lower symmetry was looked for, except any that an order of spins or orbitals brings, so the crystal may be unstable against one.", "The values with spin–orbit coupling rest on a further run, with no atom moved. All the others leave it out.", "The hull is built from a list of measured and predicted phases of these elements, in the same method. Most of those were relaxed by a learned potential and then loosely by DFT, which in a few left the potential's cell as it was.", "In our tests the cohesive energies of 22 transition metals missed by 0.4 eV per atom on average, and a compound carries its elements' errors in proportion.", "The formation energy is relative to bcc Cs, fcc Au, trigonal Se and orthorhombic S₈.", "Our list of phases has no other structure of this formula, so none was compared.", "The gap in r²SCAN+rVV10 is typically 20 to 30% too narrow, by our tests."], "structure": {"cell": {"a": 6.321, "b": 13.432, "c": 7.375, "beta": 111.91}, "sites": [["Cs", "4e", 0, 0.1401, 0.25], ["Au", "4e", 0, 0.4181, 0.25], ["Se", "4e", 0, 0.8049, 0.25], ["S", "8f", 0.2222, 0.4077, 0.0655]], "relaxed_in": "r²SCAN+rVV10", "before_relaxation": {"source": "a calculated one, made by putting other elements into a structure from the Materials Project or the Crystallography Open Database and relaxing it with the learned potential PET-OMat", "space_group": "C2/c", "cell": {"a": 6.59, "b": 14.087, "c": 7.589, "beta": 109.04}, "sites": [["Cs", "4e", 0, 0.1322, 0.25], ["Au", "4e", 0, 0.4067, 0.25], ["Se", "4e", 0, 0.8077, 0.25], ["S", "8f", 0.233, 0.4037, 0.0807]]}}, "values": {"formation_energy_eV_per_atom": -0.571, "energy_above_hull_meV_per_atom": 7, "cohesive_energy_eV_per_atom": 3.26, "band_gap_eV": 1.83, "gap_is_direct": false, "least_direct_gap_eV": 2.05, "density_g_per_cm3": 5.41, "volume_Å3_per_atom": 29.04, "magnetic_order": "none", "formation_energy_with_spin_orbit_eV_per_atom": -0.565, "band_gap_with_spin_orbit_eV": 1.81, "least_direct_gap_with_spin_orbit_eV": 2.04, "dimensions_of_bonding": 3, "is_polar": false, "nearest_neighbours_Å": {"Se–S": 2.25, "Au–S": 2.3, "Cs–S": 3.46}, "neighbours": {"Cs": "4 S (2 at 3.46 and 2 at 3.59 Å), 1 Au at 3.73 Å and 4 Se (2 at 3.76 and 2 at 3.86 Å) [4 more S at 4.26 to 4.33 Å]", "Au": "4 S (2 at 2.30 and 2 at 3.23 Å, the nearest two 173° apart) [AuS₄, with angles of 79, 87, 106 and 173°]", "Se": "2 S at 2.25 Å (104° apart) and 4 Cs (2 at 3.76 and 2 at 3.86 Å)", "S": "1 Se at 2.25 Å, 2 Au at 2.30 and 3.23 Å and 2 Cs at 3.46 and 3.59 Å"}, "shortest_distances_of_other_pairs_Å": {"Au–Se": 3.51}, "lowest_mixture_of_other_formulas": [{"formula": "CsS3", "space_group": "P-1", "share_of_atoms": 0.4, "formation_energy_eV_per_atom": -0.687, "structure_is_from": "the Materials Project"}, {"formula": "CsAuSe2", "space_group": "P4/mbm", "share_of_atoms": 0.4, "formation_energy_eV_per_atom": -0.714, "structure_is_by_analogy": true}, {"formula": "AuS", "space_group": "C2/m", "share_of_atoms": 0.2, "formation_energy_eV_per_atom": -0.089, "structure_is_from": "our own calculations"}], "energy_above_that_mixture_meV_per_atom": 7}, "notes_on_the_results": {"notes": ["Through its 4 S, Au shares edges with 2 Au. That count leaves out Cs and Se.", "No moments survive from a start with parallel spins.", "The band gap is indirect, from a point near k = (0.56, 0, −0.57) to the zone-boundary point k = (0, 1, 0). The least direct gap lies at the zone-boundary point k = (0, 1, 0). Here k is in the reciprocal axes of the conventional cell."], "on_the_method": {"known_error": "On compounds with a large volume per atom in our tests, it missed measured formation enthalpies by 0.06 eV per atom and volumes by 1.7% on average. Its competing phases and elements may have used any of our builds. Put on one zero, their energies agreed within 0.13 meV per atom in nine of ten, but about one magnetic run in fifty ended in another state."}}, "run_times": {"relaxation_and_ground_state": ["The learned potential PET-MAD, first guess at the structure, which DFT may not use (10 atoms): 11 s on 4 vCPUs (Intel Xeon).", "r²SCAN+rVV10 single point, 2 runs (10 atoms): 9 s (24 k-points) and 20 s (36 k-points, spin-polarised) on 4 vCPUs (Intel Xeon).", "r²SCAN+rVV10 single point (10 atoms, 180 k-points): 9 s on 16 vCPUs (Intel Xeon).", "r²SCAN+rVV10 relaxation (10 atoms, 36 k-points, 7 steps): 13 s on 16 vCPUs (Intel Xeon).", "r²SCAN+rVV10 single point with band energies, 2 runs (10 atoms, 36 k-points): 6 s (bands at 44 k-points) and 11 s (bands at 98 k-points) on 16 vCPUs (Intel Xeon).", "r²SCAN+rVV10 single point with band energies (10 atoms, 36 k-points, bands at 30 k-points): 23 s on 4 vCPUs (Intel Xeon).", "r²SCAN+rVV10+SOC single point with band energies (10 atoms, 24 k-points, bands at 12 k-points): 9 s on 16 vCPUs (Intel Xeon).", "Together these used 17 vCPU-minutes."]}}